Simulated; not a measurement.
{"formula": "Sr8CaP6", "space_group": "R-3", "property": "Bader charges", "method": {"name": "r²SCAN+rVV10, with Bader's analysis of the density", "program": "our DFT code", "known_error": "In our tests on over 100 crystals, our DFT code's and VASP's mean charges of an element differed by 0.01 e in the median, and by about 0.3 e at most, in perchlorates, where our DFT code's match a calculation with all the electrons."}, "notes": ["A Bader charge is not an oxidation state: in a salt it's usually smaller, and in an alloy it also counts how the atoms share the space.", "Our own script averages the atoms' charges, and gives any maximum of the density on a bond between two like atoms of a non-metal or metalloid to those atoms."], "caution": "The crystal's structure or ground state is in some doubt; see the notes after the results.", "values": {"mean_charges_e": {"Sr": 1.38, "Ca": 1.43, "P": -2.07}, "mean_basin_volumes_Å3": {"Sr": 21.0, "Ca": 16.3, "P": 43.6}}, "structure": {"cell": {"a": 8.812, "c": 19.887}, "sites": [["Sr", "6c", 0, 0, 0.3335], ["Sr", "18f", 0.0004, 0.3334, 0.8959], ["Ca", "3a", 0, 0, 0], ["P", "18f", 0.0004, 0.3302, 0.0717]], "relaxed_in": "r²SCAN+rVV10", "starting_structure": "a calculated one from the Alexandria database"}, "ground_state": {"method": "r²SCAN+rVV10", "program": "our DFT code", "energy_above_hull_meV_per_atom": 37, "magnetic_order": "none"}, "notes_on_the_results": {"notes": ["The remaining notes are on the crystal's structure and ground state.", "At its size, the gap in r²SCAN+rVV10 is typically 20 to 40% too narrow, by our tests, and can be under half the real one."]}, "run_times": {"this_property": ["Our DFT code, r²SCAN+rVV10 single point with Bader charges (15 atoms, 98 k-points): 10 s on 16 vCPUs (AMD EPYC)."]}}